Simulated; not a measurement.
{"formula": "La13Mg3", "space_group": "Amm2", "property": "Bader charges", "method": {"name": "r²SCAN, with Bader's analysis of the density", "program": "our DFT code", "known_error": "In our tests on over 100 crystals, our DFT code's and VASP's mean charges of an element differed by 0.01 e in the median, and by about 0.3 e at most, in perchlorates, where our DFT code's match a calculation with all the electrons."}, "notes": ["Sites are numbered by element in the order of the structure's list, and are given only where an element's atoms differ by 0.05 e or more.", "A Bader charge is not an oxidation state: in a salt it's usually smaller, and in an alloy it also counts how the atoms share the space.", "Our own script averages the atoms' charges, and gives any maximum of the density on a bond between two like atoms of a non-metal or metalloid to those atoms.", "Electrons between the atoms, as in an electride, count as an atom's unless the density has a maximum there."], "values": {"mean_charges_e": {"La": 0.15, "Mg": -0.65}, "charges_of_unlike_sites_e": {"La1": -0.33, "La2": -0.13, "La3": -0.18, "La4": -0.05, "La5": 0.22, "La6": 0.35, "La7": 0.39, "Mg1": -0.58, "Mg2": -0.68}, "mean_basin_volumes_Å3": {"La": 35.4, "Mg": 32.4}}, "structure": {"cell": {"a": 11.366, "b": 8.66, "c": 11.315}, "sites": [["La", "2a", 0, 0, 0], ["La", "2a", 0, 0, 0.3978], ["La", "2b", 0.5, 0, 0.4041], ["La", "4c", 0.2439, 0, 0.2022], ["La", "4d", 0, 0.205, 0.6965], ["La", "4e", 0.5, 0.2511, 0.1779], ["La", "8f", 0.2515, 0.2423, 0.9421], ["Mg", "2b", 0.5, 0, 0.9273], ["Mg", "4c", 0.2622, 0, 0.6882]], "relaxed_in": "r²SCAN", "starting_structure": "a calculated one from the Alexandria database"}, "ground_state": {"method": "r²SCAN", "program": "our DFT code", "energy_above_hull_meV_per_atom": 47, "magnetic_order": "none"}, "run_times": {"this_property": ["Our DFT code, r²SCAN single point with Bader charges (16 atoms, 144 k-points): 33 s on 16 vCPUs (AMD EPYC)."]}}